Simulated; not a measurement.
{"material": "amorphous SiO₂/largely crystalline HfO₂ with an oxide layer of 50% Nb and 50% Tm, at 10.9×10¹⁴ cations/cm²", "family": "thinner and thicker dipole layers between amorphous silica and largely crystalline hafnia", "design": {"dopant": "Nb", "codopant": "Tm", "share": 50, "cations": 12}, "added_cations_1e14_per_cm2": {"Nb": 5.44, "Tm": 5.44}, "method": "Learned potentials made this structure. NEP89 quenched the two films, and PET-MAD relaxed them, and then, with every mass set to 25 u, melted the middle of the stack at 5000 K, held it at 3200 K for 4.5 ps, cooled it to 1400 K in 9 ps and then to 100 K, and relaxed it. r²SCAN in our DFT code at 500 eV (PAW, Γ point, dipole correction) then relaxed it for up to 12 steps, towards 0.12 eV/Å. Atoms tagged 0 stayed where the potentials put them, and those tagged 2 moved as one body. The undoped stacks' and crystalline oxides' values were calculated beforehand in our DFT code, with the same PAW files. A threshold shift is the vacuum step of a blank, which is the same stack with a layer of HfO₂, less this stack's. The learned potential is poor for open 4f shells, so it melted Lu in place of Tm, and only the DFT relaxation tells the two apart. There Tm is trivalent, with its 4f electrons held in the core, so their levels are left out of the gap. The blank's layer has as many cations as this one. What HSE06 adds to the blank is taken from a blank with eight. No cell was tested for whether bonds still join the silica to the hafnia.", "check_against_measurements": "At this dose the method failed its check. With La, Al and Y, mean shifts from the blank were 0.37 V off, where predicting no shift gives 0.29, though the three came out in the measured order. From the stack with no layer, which wasn't the check's zero, they were 0.20 V off. The measured values were interpolated or scaled from other doses, and the other elements and quantities are unchecked at this one. No measured shift was compared for Nb. No measured shift was compared for Tm.", "limits": "There is no silicon channel, gate metal or fixed charge, and the layer was put at the interface by hand. The potentials have no explicit long-range electrostatics. PET-MAD's energies favour large dipoles more than r²SCAN's do, so it probably exaggerates differences between layers. The slab's free faces can set its gap. The melt's height is fixed by an assumed volume for each oxide, which the added thickness mostly repeats.", "note": "This is one small glass. Its step scatters from glass to glass by 0.6 to 1.2 V, depending on the layer, so only the mean of many is a prediction. A state's shares are as our DFT code divides it among the atoms, and another division would give other shares.", "caution": "Some of these results are doubtful; see the notes after them.", "zero_of_the_shifts": "The blank only adds HfO₂ to HfO₂, which should shift nothing, yet its vacuum step lies 0.41 ± 0.05 V from that of the stack with no layer, for an unknown cause. So the zero of these shifts is unsure by about that much, and those from the blank were mostly more negative than the measured ones. This layer's mean shift is negative from the blank and positive from the stack with no layer, so the calculation doesn't show which way it moves a threshold.", "threshold_shift_of_all_cells_V": {"mean": -0.107, "standard_error": 0.078, "cells": 128, "mean_from_the_stack_with_no_layer": 0.303}, "r2SCAN": {"vacuum_step_hafnia_less_silica_eV": -1.954, "slab_gap_eV": 3.404, "highest_filled_state_shares": {"Si": 0.04, "O": 0.95, "Hf": 0.0, "Tm": 0.01, "Nb": 0.0}, "lowest_empty_state_shares": {"Si": 0.0, "O": 0.34, "Hf": 0.02, "Tm": 0.02, "Nb": 0.62}, "threshold_shift_V": 0.111, "largest_force_left_eV_per_angstrom": 0.137, "dopants": {"Nb": {"effective_coordination_number": 4.57, "oxygen_bond_angstrom": 1.919, "share_of_its_oxygens_on_Si": 0.15, "share_of_its_oxygens_on_Hf": 0.35}, "Tm": {"effective_coordination_number": 5.91, "oxygen_bond_angstrom": 2.241, "share_of_its_oxygens_on_Si": 0.21, "share_of_its_oxygens_on_Hf": 0.46}}, "Si_O_Si_bridges": 44, "oxygens_on_one_Si": 8, "O_O_bonds": 0}, "structure_from_the_learned_potentials": {"cell_angstrom": [10.5, 10.5, 31.0], "elements": "Si O O O O Si O Si O O O O O O O O Si O O O O Si Si O Si Si Si Si O O O O O O O O O Si O O O Si Si O O O Si O Si Si Si Si O O Si O O O O O O O Si Si O O Si Si O Si O O Hf O O O Hf O O Hf O Hf Hf Hf O O O Hf Hf Hf O O O O O O O O O O O Hf O Hf Hf O O O Hf Hf O Hf O Hf O O O O O Hf Hf O O O O O Hf O O O O Hf Hf O Hf O O O O O O O Hf Hf Tm Tm O Nb O Tm Nb Tm O Nb O O Tm O O O O O O Nb O O Tm Nb O Nb O O O O O O O O O O", "tags": "111110011001101000000000011101110111111111001001100110110110101100000001212111111121211212121212122122221121111111212222212221112212211122221222111111111111111111111111111111111111", "positions_angstrom": [[2.561, 9.739, 10.943], [6.629, 4.328, 11.798], [8.116, 9.239, 15.484], [2.44, 8.168, 10.602], [3.941, 10.407, 10.403], [8.188, 0.898, 6.861], [1.486, 5.811, 5.212], [3.069, 10.228, 13.986], [0.577, 6.851, 11.911], [5.612, 6.841, 7.208], [10.018, 4.666, 8.471], [8.442, 3.548, 10.086], [10.043, 4.81, 13.167], [2.063, 1.444, 7.832], [8.605, 9.302, 10.564], [3.98, 1.221, 5.883], [5.26, 0.381, 6.454], [0.76, 6.857, 7.527], [5.217, 0.581, 8.054], [10.128, 4.132, 5.965], [8.543, 2.496, 7.187], [6.962, 6.324, 8.007], [1.515, 7.2, 6.121], [6.756, 0.891, 6.049], [4.861, 9.972, 9.162], [1.921, 6.714, 11.039], [9.577, 2.427, 10.443], [6.006, 0.684, 13.528], [9.312, 0.175, 5.886], [4.731, 4.597, 13.527], [8.633, 5.954, 11.27], [3.129, 6.092, 14.605], [3.102, 7.544, 6.335], [9.709, 10.025, 12.874], [2.461, 9.076, 14.96], [2.43, 9.965, 12.516], [6.232, 9.411, 9.768], [0.516, 3.575, 12.857], [1.404, 0.015, 10.144], [10.309, 1.736, 9.163], [6.738, 5.52, 9.43], [6.028, 3.638, 13.118], [1.259, 4.335, 5.925], [4.125, 8.691, 8.469], [1.623, 5.76, 9.768], [7.865, 5.227, 7.141], [2.407, 1.551, 6.201], [9.169, 7.222, 13.648], [9.666, 6.252, 12.506], [0.943, 5.465, 8.348], [9.067, 4.085, 7.22], [7.725, 9.173, 9.204], [5.582, 2.104, 12.842], [0.387, 9.993, 7.751], [8.549, 10.346, 11.852], [0.279, 3.077, 11.336], [1.448, 0.438, 5.505], [8.724, 1.342, 11.256], [6.604, 1.028, 15.035], [7.754, 7.709, 8.44], [2.075, 4.011, 13.146], [8.077, 10.421, 8.206], [7.63, 4.848, 10.631], [3.202, 5.162, 13.263], [0.643, 8.482, 5.568], [5.111, 9.277, 6.129], [0.287, 9.986, 6.128], [4.492, 8.036, 7.013], [2.027, 2.975, 5.468], [0.948, 0.635, 8.752], [1.867, 4.512, 7.428], [4.701, 10.241, 13.82], [8.36, 9.575, 24.25], [7.913, 1.09, 17.082], [4.479, 9.568, 25.736], [6.31, 0.784, 20.149], [10.112, 0.801, 21.629], [3.1, 9.411, 18.434], [8.655, 9.599, 22.059], [2.156, 6.056, 20.324], [5.967, 6.096, 21.881], [4.88, 7.763, 21.73], [0.526, 0.814, 25.347], [2.237, 9.521, 20.448], [7.245, 0.826, 23.967], [8.711, 6.054, 22.012], [8.556, 3.7, 16.607], [5.777, 0.821, 25.36], [5.073, 4.195, 18.426], [3.117, 6.06, 24.256], [3.412, 9.527, 22.1], [1.67, 9.562, 25.774], [5.943, 2.572, 21.886], [4.48, 6.063, 25.738], [3.363, 6.041, 22.142], [1.672, 6.059, 25.774], [1.18, 0.79, 20.18], [6.925, 6.075, 25.788], [1.675, 2.56, 25.774], [0.703, 6.026, 21.74], [4.53, 4.319, 23.772], [0.528, 7.812, 25.351], [4.526, 0.816, 23.775], [0.527, 4.312, 25.35], [2.219, 2.539, 20.398], [8.891, 7.968, 20.014], [4.483, 2.571, 25.729], [6.235, 4.267, 20.167], [7.372, 2.543, 20.348], [10.044, 7.791, 21.687], [0.125, 7.796, 16.44], [4.928, 0.797, 21.707], [0.972, 7.854, 20.032], [10.024, 4.286, 21.606], [9.772, 0.826, 23.763], [3.396, 2.627, 22.019], [9.777, 7.82, 23.767], [4.53, 7.811, 23.778], [9.73, 9.575, 25.721], [5.776, 4.322, 25.362], [8.363, 6.075, 24.256], [5.627, 8.23, 16.223], [7.248, 7.823, 23.97], [6.926, 2.573, 25.782], [6.922, 9.573, 25.779], [6.198, 7.925, 20.091], [4.87, 4.433, 21.734], [5.974, 9.552, 21.937], [1.999, 0.812, 23.959], [9.731, 6.07, 25.729], [8.83, 0.791, 19.934], [8.361, 2.576, 24.251], [3.116, 9.562, 24.257], [10.314, 9.549, 18.36], [7.411, 9.571, 20.372], [1.205, 6.22, 18.214], [9.774, 4.323, 23.766], [2.003, 7.81, 23.966], [7.247, 4.328, 23.972], [1.999, 4.311, 23.961], [8.631, 2.521, 22.039], [9.733, 2.571, 25.723], [5.778, 7.819, 25.365], [3.115, 2.563, 24.252], [10.288, 4.315, 17.962], [9.918, 8.918, 14.556], [7.07, 10.383, 12.608], [1.102, 1.898, 15.477], [10.439, 2.206, 18.305], [4.92, 7.869, 18.319], [9.584, 0.694, 17.876], [7.498, 6.091, 19.971], [8.862, 4.097, 19.938], [3.602, 0.754, 18.033], [6.03, 5.983, 18.207], [7.189, 9.361, 18.209], [5.142, 5.998, 15.672], [5.099, 0.449, 17.068], [2.203, 1.028, 16.96], [3.616, 0.698, 20.153], [2.59, 1.222, 14.444], [3.521, 2.656, 18.626], [6.98, 3.672, 14.422], [7.062, 2.813, 16.255], [5.392, 4.0, 16.4], [1.086, 4.225, 19.961], [2.184, 7.31, 16.076], [10.278, 7.556, 18.297], [6.56, 2.827, 18.248], [6.723, 9.802, 16.45], [0.666, 2.575, 21.851], [3.119, 6.046, 11.918], [3.712, 4.697, 20.025], [3.762, 6.464, 17.171], [3.557, 7.65, 20.16], [0.166, 2.39, 13.887], [9.032, 6.186, 18.214], [0.686, 9.53, 21.882], [1.076, 3.535, 16.287], [10.319, 0.573, 16.006]]}, "structure_after_r2SCAN": {"cell_angstrom": [10.5, 10.5, 31.0], "elements": "Si O O O O Si O Si O O O O O O O O Si O O O O Si Si O Si Si Si Si O O O O O O O O O Si O O O Si Si O O O Si O Si Si Si Si O O Si O O O O O O O Si Si O O Si Si O Si O O Hf O O O Hf O O Hf O Hf Hf Hf O O O Hf Hf Hf O O O O O O O O O O O Hf O Hf Hf O O O Hf Hf O Hf O Hf O O O O O Hf Hf O O O O O Hf O O O O Hf Hf O Hf O O O O O O O Hf Hf Tm Tm O Nb O Tm Nb Tm O Nb O O Tm O O O O O O Nb O O Tm Nb O Nb O O O O O O O O O O", "tags": "111110011001101000000000011101110111111111001001100110110110101100000001212111111121211212121212122122221121111111212222212221112212211122221222111111111111111111111111111111111111", "positions_angstrom": [[2.54, 9.734, 10.933], [6.641, 4.234, 11.786], [7.929, 8.778, 15.55], [2.366, 8.158, 10.655], [3.933, 10.382, 10.405], [8.188, 0.898, 6.861], [1.486, 5.811, 5.212], [3.111, 10.105, 13.929], [0.554, 6.722, 11.985], [5.612, 6.841, 7.208], [10.018, 4.666, 8.471], [8.363, 3.416, 10.016], [9.991, 4.641, 13.208], [2.063, 1.444, 7.832], [8.668, 9.23, 10.506], [3.98, 1.221, 5.883], [5.26, 0.381, 6.454], [0.76, 6.857, 7.527], [5.217, 0.581, 8.054], [10.128, 4.132, 5.965], [8.543, 2.496, 7.187], [6.962, 6.324, 8.007], [1.515, 7.2, 6.121], [6.756, 0.891, 6.049], [4.861, 9.972, 9.162], [1.877, 6.685, 11.063], [9.537, 2.352, 10.409], [6.043, 0.506, 13.386], [9.312, 0.175, 5.886], [4.632, 4.376, 13.377], [8.678, 5.788, 11.211], [3.147, 5.902, 14.567], [3.102, 7.544, 6.335], [9.704, 9.817, 12.891], [2.512, 8.914, 14.826], [2.396, 10.045, 12.486], [6.242, 9.42, 9.763], [0.484, 3.442, 12.808], [1.393, 0.02, 10.141], [10.274, 1.699, 9.122], [6.734, 5.491, 9.419], [6.001, 3.498, 13.058], [1.259, 4.335, 5.925], [4.125, 8.691, 8.469], [1.6, 5.76, 9.774], [7.865, 5.227, 7.141], [2.407, 1.551, 6.201], [9.019, 7.019, 13.603], [9.63, 6.073, 12.501], [0.943, 5.465, 8.348], [9.067, 4.085, 7.22], [7.731, 9.167, 9.187], [5.651, 1.947, 12.741], [0.387, 9.993, 7.751], [8.612, 10.216, 11.82], [0.228, 3.063, 11.263], [1.448, 0.438, 5.505], [8.797, 1.243, 11.3], [6.659, 0.769, 14.893], [7.754, 7.709, 8.44], [2.027, 3.911, 13.05], [8.077, 10.421, 8.206], [7.611, 4.746, 10.584], [3.147, 5.055, 13.186], [0.643, 8.482, 5.568], [5.111, 9.277, 6.129], [0.287, 9.986, 6.128], [4.492, 8.036, 7.013], [2.027, 2.975, 5.468], [0.948, 0.635, 8.752], [1.867, 4.512, 7.428], [4.739, 10.071, 13.695], [8.108, 9.001, 24.062], [7.651, 0.508, 17.103], [4.228, 8.994, 25.548], [6.093, 0.26, 19.99], [9.877, 0.227, 21.446], [3.038, 8.684, 17.923], [8.412, 9.02, 21.884], [1.935, 5.526, 20.117], [5.71, 5.494, 21.817], [4.676, 7.168, 21.579], [0.274, 0.24, 25.159], [2.026, 8.925, 20.326], [6.993, 0.252, 23.778], [8.484, 5.499, 21.828], [8.454, 3.069, 16.5], [5.525, 0.247, 25.172], [4.798, 3.778, 18.221], [2.866, 5.485, 24.068], [3.17, 8.978, 21.957], [1.419, 8.987, 25.586], [5.688, 2.022, 21.713], [4.228, 5.489, 25.549], [3.113, 5.485, 21.955], [1.42, 5.484, 25.586], [0.971, 0.162, 20.013], [6.673, 5.501, 25.6], [1.423, 1.986, 25.585], [0.465, 5.51, 21.521], [4.278, 3.744, 23.584], [0.276, 7.238, 25.163], [4.274, 0.242, 23.587], [0.275, 3.737, 25.162], [1.922, 1.952, 20.124], [8.684, 7.435, 19.796], [4.231, 1.996, 25.541], [5.986, 3.751, 19.998], [7.119, 2.017, 20.182], [9.791, 7.242, 21.491], [0.284, 7.394, 16.279], [4.666, 0.247, 21.491], [0.747, 7.368, 19.818], [9.81, 3.735, 21.432], [9.521, 0.252, 23.575], [3.134, 1.985, 21.737], [9.525, 7.246, 23.579], [4.278, 7.237, 23.59], [9.478, 9.001, 25.533], [5.525, 3.747, 25.174], [8.111, 5.5, 24.067], [5.273, 7.737, 16.025], [6.996, 7.249, 23.782], [6.674, 1.998, 25.594], [6.671, 8.998, 25.591], [6.056, 7.262, 20.017], [4.619, 3.87, 21.538], [5.725, 9.002, 21.733], [1.747, 0.237, 23.771], [9.479, 5.495, 25.54], [8.61, 0.222, 19.787], [8.109, 2.001, 24.063], [2.864, 8.988, 24.069], [9.906, 9.025, 18.065], [7.164, 9.015, 20.206], [1.04, 5.665, 18.127], [9.523, 3.749, 23.578], [1.752, 7.236, 23.778], [6.996, 3.754, 23.783], [1.748, 3.737, 23.772], [8.386, 1.986, 21.86], [9.481, 1.997, 25.535], [5.527, 7.244, 25.176], [2.864, 1.989, 24.064], [10.132, 3.823, 17.818], [9.805, 8.657, 14.579], [7.098, 10.197, 12.492], [1.028, 1.551, 15.372], [10.291, 1.731, 18.299], [4.863, 7.236, 18.212], [9.407, 0.269, 17.684], [7.377, 5.494, 19.747], [8.661, 3.586, 19.756], [3.41, 0.151, 17.789], [6.061, 5.392, 17.953], [6.559, 8.8, 18.089], [5.126, 5.369, 15.508], [4.856, 0.131, 16.663], [1.855, 0.461, 16.969], [3.456, -0.101, 19.848], [2.689, 1.068, 14.553], [3.372, 2.018, 18.534], [6.772, 3.637, 14.476], [6.856, 2.329, 16.197], [5.074, 3.346, 16.258], [0.884, 3.69, 19.825], [2.438, 7.252, 16.13], [10.162, 7.052, 18.067], [6.368, 2.374, 18.098], [6.385, 9.301, 16.298], [0.412, 1.995, 21.634], [3.103, 6.009, 11.894], [3.486, 4.21, 19.81], [3.729, 5.678, 17.159], [3.36, 7.153, 19.987], [0.226, 2.167, 13.764], [8.904, 5.716, 17.92], [0.47, 8.953, 21.734], [1.044, 3.108, 16.267], [10.106, 0.277, 15.813]]}, "notes_on_the_results": {"known_limit": "Where our DFT code holds a lanthanide's 4f shell in the core, it uses pslibrary's PAW files with an added f projector. That projector was set by agreement with VASP, so a repeat in VASP isn't wholly independent. "}, "run_times": ["melt and quench of 2 cells with the learned potential PET-MAD, 64 runs (180 atoms): 2,581 to 5,042 s each on 4 vCPUs (AMD EPYC, Intel Xeon).", "r²SCAN relaxation in our DFT code, 128 runs (180 atoms): 157 to 736 s each on 16 vCPUs (AMD EPYC, Intel Xeon).", "HSE06 single point in our DFT code, 4 runs (180 atoms): 952 to 1,019 s each on 16 vCPUs (AMD EPYC)."]}